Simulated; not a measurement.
{"film": "amorphous In–Ga–Zn oxide (In:Ga:Zn = 3:1:2)", "defect": "one added H", "method": "Plane-wave PAW DFT in VASP 6.6.1, with the potentials In_d, Ga_d_GW, Zn, O and H, at 450 eV, in a periodic amorphous cell of about 72 metal atoms, made self-consistent at the one k-point (¼, ¼, ¼). Each run begins with a rough one in PBEsol, which in a charged cell gives a BRMIX warning, as it starts from neutral atoms. Every run is a single point at a structure that r²SCAN relaxed in our DFT code, in a cell that a learned potential had quenched. A defect's structure is a minimum from a search about one site. It needn't be the lowest there, nor its charge the stable one. The cell has one defect for about 100 O, and a uniform background cancels any charge. Its O are matched to the perfect film's by the least movement, which also names any vacant site, and a distance from the defect is from the nearest of that site and its H. r²SCAN and LAK are meta-GGAs, and HSE06 is a screened hybrid. A shift is a core electron's binding energy, as XPS sees it, less its element's mean in the perfect cell. An initial-state shift has no hole, and is that of the depth of r²SCAN's 1s level, for the metals too. A shift with the hole comes from the cost in total energy of taking an electron from one atom's O 1s, In 3d, Ga 2p or Zn 2p shell and out of the cell, while the valence electrons relax, without spin, and the atoms and the other core electrons are held. That cost less the 1s level's depth is set against its mean over eight O, or two atoms of that metal, drawn at random from the perfect cell, and the difference is added to the initial-state shift. A defect's cell is aligned with the perfect one on the levels of the half of the atoms that lie furthest from the defect. The atoms described are any hydroxyl's O, the nearest metal to any H on metal and, where electrons are trapped, the nearby metal or pair of metals whose spheres gain most s electrons in r²SCAN. Beside an H, those must also match the metals that hold the electrons in our DFT code. If that leaves no O or no metal, the most changed one is added, which is that within 4 Å whose 1s level the defect moves most, up or down. In, Ga and Zn count as bonded to O within 2.65, 2.35 and 2.5 Å, and to H within 2.45, 2.2 and 2.25, and H to O within 1.3.", "film's_making": "The film is modelled by 7 cubic, periodic and stoichiometric cells of 168 atoms, with no surface and no hydrogen of their own. A learned potential cooled each from a melt, at 10 K/ps from 1,900 to 700 K, at no pressure. 1 more of this film's cells was dropped for beginning to crystallise. r²SCAN relaxed the cells to zero pressure, though a cube keeps a shear stress of about 1 GPa, and aged them: it put a vacancy (neutral, and +2) or a proton at each O, or a hydride beside each metal atom, relaxed, undid that and relaxed again, and kept any form that was over 0.04 eV lower with no O–O or metal–metal bond. A wider search can still find lower ones. A sputtered or ALD film isn't made so, and its structure may differ.", "known_errors": "An initial-state shift can have the wrong sign beside a defect: in our first 450 or so defects, r²SCAN's hole added 0.4 to 1.0 eV at a hydroxyl, and took 0.3 to 1.0 eV from a metal with trapped electrons, 0.2 ± 0.1 from a hydride's metal and 0.1 ± 0.2 from an O beside a vacancy. Beside a charged defect that was alone, with no free carriers, the shifts would be roughly 0.2 eV higher for each positive charge and lower for each negative one, which can be 100% of them, and that isn't added. The few drawn atoms leave the zero of the shifts with a hole unsure by about 0.04 eV, or 8% of a shift of 0.5 eV. In five defects' cells, a cutoff of 600 eV or four k-points moved r²SCAN's shifts by at most 0.01 eV, or 2% of their mean size. Between gases, such shifts were within about 5% of those of PySCF with all electrons, though each metal had only two or three gases. No larger cell was tried, and no second code has repeated a film.", "lab_check": "Against hydroxyls' measured O 1s shifts in eight crystalline hydroxides and oxyhydroxides, r²SCAN's were 14% (0.16 eV) off on average, mostly too small, which passes our bar of 25%. LAK's and HSE06's were 12% off. In amorphous InGaZnO₄, ZnGa₂O₄ and ZnAl₂O₄, seven separations of O 1s from a metal's line, less the same in that metal's own oxide, were 92% (0.23 eV) off in r²SCAN, which misses that bar, though the sources themselves scatter by 0.1 to 0.3 eV. The shifts of metal–metal bonds in GaSe and InSe had the right sign and were 33% too small, but are too few for a test. No shift at a vacancy or a hydride was checked.", "series": "XPS shifts: added H atoms in amorphous In–Ga–Zn oxide (In:Ga:Zn = 3:1:2)", "cell": {"name": "cell 4, site 139", "atoms_with_no_defect": "In36 Ga12 Zn24 O96", "side_Å": 12.93, "film's_density_g/cm³": 6.19}, "charge": "−1", "hydrogen_is": "a hydroxyl", "atoms_within_4_Å_of_the_defect_or_described_below,_by_their_numbers_in_this_cell,_xyz_in_Å": "H 168: 0.00 0.00 0.00; O 105: 0.79 -0.53 0.24; Zn 59: -0.13 2.11 0.71; In 29: -2.22 0.78 -0.49; In 6: 0.72 -2.23 -1.13; In 32: 2.61 0.49 -0.22; O 166: -0.29 -1.06 -2.72; O 154: -0.78 -2.00 2.01; O 91: -0.28 1.46 2.55; Ga 47: -0.73 -0.35 2.87; O 99: 1.81 2.40 0.47; O 139: 1.97 1.36 -2.06; Zn 64: 0.69 0.43 -3.19; O 141: 2.72 -1.42 -1.42; O 88: -1.05 -3.21 -0.78; O 153: -3.43 -0.94 0.32; In 3: -2.35 -2.67 0.73; O 95: -2.53 0.38 2.60; O 104: 1.27 -0.51 3.59; O 77: 1.82 -3.35 0.62; O 111: -0.68 3.84 0.04; O 151: 3.73 -0.63 1.22", "about_this_form": ["Its H is bonded as at charge +1, and metals nearby trap the two further electrons. Except in Ga-rich films with no In, such forms nearly always lie over their site's form at +1 in HSE06, even with the Fermi level at the conduction edge."], "atoms": [{"line": "O 1s of atom 105", "is": "a hydroxyl's O", "neighbours_(and_how_many_O_each_metal_has)": "In at 2.14 Å (6 O), In at 2.19 Å (6 O); H at 0.979 Å", "from_the_defect_Å": 0.98, "in_the_perfect_film": "Zn at 1.99 Å (4 O), Zn at 2.04 Å (4 O), Zn at 2.05 Å (4 O), In at 2.11 Å (6 O)", "moved_from_there_Å": 2.86, "initial-state_shift_in_r²SCAN_eV": 0.13, "of_which_the_change_from_the_perfect_film_eV": 0.01, "shift_with_the_hole_eV": {"r²SCAN": 0.51, "LAK": 0.59, "HSE06": 0.49}}, {"line": "In 3d of atom 29", "is": "a metal with a share of the trapped electrons", "neighbours": "O at 2.11, 2.13 and 2.25 Å; nearest metal Zn at 2.76 Å", "from_the_defect_Å": 2.4, "in_the_perfect_film": "O at 2.11, 2.14, 2.15, 2.18, 2.32 and 2.49 Å; nearest metal Zn at 3.19 Å", "moved_from_there_Å": 0.35, "s_electrons_gained_in_r²SCAN": 0.24, "initial-state_shift_in_r²SCAN_eV": -0.09, "of_which_the_change_from_the_perfect_film_eV": -0.05, "shift_with_the_hole_eV": {"r²SCAN": -0.6, "LAK": -0.63, "HSE06": -0.65}}], "other_atoms_within_4_Å": {"columns": "the atom (and its neighbours), its distance from the defect in Å, its initial-state shift in r²SCAN, and the change in that from the perfect film, in eV", "rows": ["Zn 59 (3 O, was 4 O) 2.23 0.50 0.42", "In 6 (6 O) 2.60 -0.32 -0.26", "In 32 (6 O, was 5 O) 2.66 -0.23 -0.38", "O 166 (InZn2) 2.93 -0.46 0.00", "O 154 (In2Ga2, was In3Ga) 2.94 0.07 -0.13", "O 91 (In2GaZn) 2.95 0.10 -0.25", "Ga 47 (5 O) 2.98 0.22 -0.18", "O 99 (InZn3) 3.05 0.03 -0.27", "O 139 (InGaZn2) 3.16 0.14 -0.07", "Zn 64 (4 O) 3.29 0.02 0.21", "O 141 (In3Zn) 3.38 -0.22 -0.17", "O 88 (In2Zn) 3.46 -0.42 -0.06", "O 153 (In3Zn) 3.57 0.20 0.06", "In 3 (5 O, was 6 O) 3.63 0.02 0.10", "O 95 (In2Ga, was In3Ga) 3.64 -0.48 -0.47", "O 104 (In3Ga) 3.84 -0.09 -0.46", "O 77 (In3Zn) 3.86 0.04 -0.08", "O 111 (GaZn2) 3.90 0.06 0.09", "O 151 (In3Zn) 3.97 0.18 -0.04"]}, "initial-state_shifts_in_r²SCAN_of_the_cell's_95_O_other_than_a_hydroxyl's": {"mean_change_from_the_perfect_film_of_the_13_within_4_Å_eV": -0.14, "greatest_eV": {"here": 1.25, "at_the_same_sites_in_the_perfect_film": 1.11}, "number_over_+0.8_eV": {"here": 1, "at_the_same_sites_in_the_perfect_film": 3}}, "rough_addition_to_the_shifts_beside_the_defect_if_it_were_alone,_with_no_background_or_free_carriers,_as_a_point_charge_in_the_film's_calculated_static_permittivity_eV": -0.19, "mean_seconds_for_one_hole_on_16_vCPUs,_with_the_last_two_starting_from_r²SCAN's_orbitals": {"the start in PBEsol": 219, "r²SCAN": 374, "LAK": 649, "HSE06": 2533}, "run_times": ["r²SCAN ground state, with core levels and field gradients, in VASP, 2 runs (168 to 169 atoms): 806 to 1,009 s each on 16 vCPUs (Intel Xeon).", "single points with a core hole in r²SCAN, then LAK, then HSE06, in VASP, 2 runs (169 atoms): 3,480 to 4,073 s each on 16 vCPUs (AMD EPYC, Intel Xeon).", "LAK ground state, with core levels and field gradients, in VASP (169 atoms): 1,010 s on 16 vCPUs (Intel Xeon).", "HSE06 ground state, with core levels and field gradients, in VASP (169 atoms): 4,712 s on 16 vCPUs (AMD EPYC)."]}